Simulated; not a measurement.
{"formula": "CaGa2Se4", "space_group": "Fddd", "property": "Bader charges", "method": {"name": "r²SCAN, with Bader's analysis of the density", "program": "our DFT code", "known_error": "In our tests on over 100 crystals, our DFT code's and VASP's mean charges of an element differed by 0.01 e in the median, and by about 0.3 e at most, in perchlorates, where our DFT code's match a calculation with all the electrons."}, "notes": ["A Bader charge is not an oxidation state: in a salt it's usually smaller, and in an alloy it also counts how the atoms share the space.", "Our own script averages the atoms' charges, and gives any maximum of the density on a bond between two like atoms of a non-metal or metalloid to those atoms.", "The remaining notes are on the crystal's structure and ground state.", "The gap in r²SCAN is typically 20 to 30% too narrow, by our tests."], "values": {"mean_charges_e": {"Ca": 1.56, "Ga": 1.09, "Se": -0.93}, "mean_basin_volumes_Å3": {"Ca": 15.0, "Ga": 14.0, "Se": 33.4}}, "structure": {"origin_choice": 2, "cell": {"a": 12.737, "b": 21.107, "c": 21.213}, "sites": [["Ca", "8a", 0.125, 0.125, 0.125], ["Ca", "8b", 0.125, 0.125, 0.625], ["Ca", "16g", 0.125, 0.125, 0.3729], ["Ga", "32h", 0.0848, 0.3044, 0.2497], ["Ga", "32h", 0.1237, 0.2612, 0.7506], ["Se", "32h", 0.0021, 0.0932, 0.2486], ["Se", "32h", 0.016, 0.083, 0.7514], ["Se", "32h", -0.0016, 0.2502, 0.1631], ["Se", "32h", 0.0016, 0.2501, 0.6636]], "relaxed_in": "r²SCAN", "starting_structure": "a measured one from the Crystallography Open Database"}, "ground_state": {"method": "r²SCAN", "program": "our DFT code", "energy_above_hull_meV_per_atom": 0, "magnetic_order": "none"}, "notes_on_the_results": {"notes": ["The remaining notes are on the crystal's structure and ground state.", "An estimate puts this formula's other structure higher. It rests on a stored DFT result in our DFT code's r²SCAN+rVV10, shifted by a fit to the scale of our DFT code's r²SCAN. Only the shift depends on a structure that a learned potential relaxed."]}, "run_times": {"this_property": ["Our DFT code, r²SCAN single point with Bader charges (56 atoms, 3×3×3 k-mesh): 55 s on 16 vCPUs (AMD EPYC)."]}}